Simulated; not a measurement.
{"formula": "USb2O6", "space_group": "C2/m", "property": "lattice thermal conductivity", "of": {"temperature_K": 600}, "method": {"name": "the phonons' Boltzmann equation with three-phonon, four-phonon and isotope scattering, and wave-like tunnelling between branches, on forces from r²SCAN+rVV10", "program": "The DFT code, phono3py 4.13 and FourPhonon 1.3, with our own scripts for the force constants", "known_error": "In our test of r²SCAN+rVV10 near 300 K on 14 crystals of layers or chains, and none of molecules, it was typically a factor of 1.4 from the measured value, and mostly too high."}, "notes": ["The conductivity is a mean over directions, for the perfect lattice as it is at 0 K, whether or not that survives to this temperature.", "The force constants were fitted to the forces in 158 randomly displaced supercells, with Born charges found by perturbation theory with r²SCAN.", "Across weak bonds the value is the least sure: in three layered crystals, other random supercells moved it by 11 to 24%, and the ratio of the best direction to the worst by up to 37%.", "The strongest bonds set the cubic forces' share, which says little of a loosely held atom.", "The carriers' medians are weighted by the heat that each mode carries, and that of the free path needn't be the product of the other two. These medians follow whichever modes still carry the heat, so more scattering can raise them.", "The carriers' speed along a direction is only its part that way, and the figures that name no direction are of the mean.", "Branches are counted from the lowest at each wavevector.", "The phonons' mesh has 1,430 wavevectors, and a listed mode's share of the heat is that of all its equivalent wavevectors together. The modes nearest Γ also stand for the longer waves that the mesh misses, so their shares, and those of the lowest frequencies, depend on the mesh.", "Tunnelling between branches is in the conductivity, and is left out of the shares of the heat and of the medians.", "Wavevectors q are in the reciprocal axes of the conventional cell.", "The vibrations are calculated without spin–orbit coupling, which can shift them with such heavy atoms.", "The remaining notes are on the crystal's structure and ground state.", "Where empty 5f levels set the gap, that in r²SCAN+rVV10 can be far narrower than a hybrid functional's, and we haven't tested it against measurement.", "With spin–orbit coupling a gap in r²SCAN+rVV10 is usually too narrow, so it needn't be nearer the real one than the gap without."], "caution": "Some of these results are doubtful; see the notes after them.", "values": {"conductivity_W_per_m_K": 2.8, "conductivity_by_axis_W_per_m_K": {"a": 2.2, "b": 4.8, "c": 1.2}, "isotopically_pure_conductivity_W_per_m_K": 2.8, "conductivity_in_100_nm_grains_W_per_m_K": 2.3, "conductivity_by_axis_within_one_100_nm_grain_W_per_m_K": {"a": 1.8, "b": 4.2, "c": 0.99}, "frequency_below_which_heat_is_carried_in_100_nm_grains_cm-1": {"50%": 68, "90%": 398}, "percent_of_heat_by_the_lowest_three_branches_in_100_nm_grains": 60, "lattice_thermal_diffusivity_mm2_per_s": 1.0, "isochoric_heat_capacity_MJ_per_m3_K": 2.63, "heat_carriers": {"median_free_path_nm": 8.8, "median_speed_km_per_s": 2.2, "median_lifetime_ps": 3.8, "percent_of_heat_capacity_that_carries_half_the_heat": 1.8}, "heat_carriers_along_the_best_direction": {"median_speed_km_per_s": 2.1, "median_lifetime_ps": 2.9, "percent_of_heat_capacity_that_carries_half_the_heat": 2.0}, "heat_carriers_along_the_worst_direction": {"median_speed_km_per_s": 1.4, "median_lifetime_ps": 9.9, "percent_of_heat_capacity_that_carries_half_the_heat": 0.29}, "frequency_below_which_heat_is_carried_cm-1": {"50%": 56, "90%": 350}, "percent_of_heat_by_frequency_cm-1": {"0 to 100": 71, "100 to 200": 12, "200 to 300": 4, "300 to 400": 4, "400 to 500": 3, "500 to 600": 1, "over 600": 4}, "percent_of_heat_by_branch": {"1": 21, "2": 22, "3": 23, "4": 4, "5": 3, "6": 2, "7 to 27": 24}, "modes_that_carry_the_most_heat": [{"branch": 2, "at": "q = (1/5, 0, 0)", "equivalent_wavevectors": 2, "frequency_cm-1": 16, "speed_km_per_s": 3.1, "lifetime_ps": 60, "percent_of_heat": 1.7}, {"branch": 2, "at": "q = (0, 1/13, 0)", "equivalent_wavevectors": 2, "frequency_cm-1": 20, "speed_km_per_s": 3.2, "lifetime_ps": 39, "percent_of_heat": 1.6}, {"branch": 1, "at": "q = (0, 1/13, 0)", "equivalent_wavevectors": 2, "frequency_cm-1": 14, "speed_km_per_s": 2.2, "lifetime_ps": 72, "percent_of_heat": 1.4}, {"branch": 3, "at": "q = (0, 1/13, 1/11)", "equivalent_wavevectors": 4, "frequency_cm-1": 36, "speed_km_per_s": 4.5, "lifetime_ps": 11, "percent_of_heat": 1.4}, {"branch": 1, "at": "q = (0, 0, 1/11)", "equivalent_wavevectors": 2, "frequency_cm-1": 11, "speed_km_per_s": 2.6, "lifetime_ps": 58, "percent_of_heat": 1.4}, {"branch": 3, "at": "q = (1/5, 1/13, 0)", "equivalent_wavevectors": 4, "frequency_cm-1": 40, "speed_km_per_s": 4.8, "lifetime_ps": 8.1, "percent_of_heat": 1.2}, {"branch": 2, "at": "q = (0, 0, 1/11)", "equivalent_wavevectors": 2, "frequency_cm-1": 13, "speed_km_per_s": 2.1, "lifetime_ps": 69, "percent_of_heat": 1.1}, {"branch": 2, "at": "q = (1/5, 0, −1/11)", "equivalent_wavevectors": 2, "frequency_cm-1": 17, "speed_km_per_s": 2.7, "lifetime_ps": 45, "percent_of_heat": 1.1}], "heat_capacity_weighted_anharmonic_linewidth_percent_of_frequency": 6.4, "cubic_forces_at_classical_thermal_displacements_percent_of_harmonic": 22, "four_phonon_percent_of_heat_carrying_phonons_scattering": 15, "tunnelling_percent_of_conductivity": 18}, "structure": {"cell": {"a": 13.542, "b": 3.975, "c": 5.054, "beta": 103.96}, "sites": [["U", "2a", 0, 0, 0], ["Sb", "4i", 0.3085, 0, 0.2646], ["O", "4i", 0.0837, 0, 0.3402], ["O", "4i", 0.1962, 0, 0.9039], ["O", "4i", 0.4321, 0, 0.1277]], "relaxed_in": "r²SCAN+rVV10", "starting_structure": "a measured one from the Crystallography Open Database"}, "ground_state": {"method": "r²SCAN+rVV10", "program": "dft", "energy_above_hull_meV_per_atom": 7, "magnetic_order": "none"}, "notes_on_the_results": {"notes": ["The conductivity would be 19% higher without four-phonon scattering, and unchanged in the relaxation-time approximation.", "Our own correction for the longest sound waves, which phono3py's mesh samples poorly, gives 8% of the conductivity.", "The grains' walls are taken to scatter every phonon. The conductivity in grains includes 0.49 W/(m K) of tunnelling, which was calculated again with the walls' scattering added to the modes' widths. The values by axis within one grain include tunnelling.", "Tunnelling isn't calculated again for the mean values without four-phonon scattering and with one isotope of each element, but is held at 0.49 W/(m K).", "By the fitted force constants, the lowest optical mode at Γ is 94 cm⁻¹, moving the atoms mostly along b, with 52% of its kinetic energy on Sb and 45% on U; and the lowest mode of the waves that double the cell, at q = (1, 0, 1/2), is 40 cm⁻¹, moving the atoms mostly along c, with 65% of its kinetic energy on U, 21% on Sb and 15% on O. Under 40 cm⁻¹ the fit can be off by tens of cm⁻¹, and can hide a weak instability. A mode can be low because its atoms are heavy, so these shares needn't show which atom is held most loosely.", "At 600 K its phonons are strongly damped. Heat then also shifts their frequencies, which is left out, and can change the value by a third or more.", "A separate calculation of its harmonic spectrum, by frozen waves, found no imaginary mode at its own wavevectors."]}, "run_times": {"this_property": ["Drawing of randomly displaced supercells: 2 s on 4 vCPUs (AMD EPYC).", "r²SCAN+rVV10 single point, 150 runs: from 6 s (27 atoms, 18 k-points) to 24 s (45 atoms, 3×3×3 k-mesh) on 16 vCPUs (AMD EPYC), summing to 28 min.", "r²SCAN+rVV10 single point, 12 runs (27 atoms, 16 k-points): 20 to 25 s each on 4 vCPUs (AMD EPYC), summing to 4.6 min.", "r²SCAN DFPT permittivity and Born charges with their ground state (9 atoms, 200 k-points, 800-point k-mesh for the field's response in a reduced basis, 1,120-point k-mesh for the sum of the electric susceptibility): 1.8 min on 16 vCPUs (AMD EPYC).", "phono3py and FourPhonon, phonon Boltzmann transport with three-phonon scattering and randomly sampled four-phonon processes, after a fit of force constants to given forces (9 atoms, 1,430 three-phonon q-points): 6.8 min on 16 vCPUs (AMD EPYC).", "Together these used 10 vCPU-hours."]}}